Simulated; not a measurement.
{"formula": "Cu3V2O8", "space_group": "P-1", "property": "refractive index and optical absorption", "method": {"name": "r²SCAN by independent particles, moved to HSE06's gap, without excitons, local fields, phonons or spin–orbit coupling", "program": "dft", "known_error": "We have no test on magnets, and in our tests on 54 other crystals with direct gaps over 1.2 eV, it missed the refractive index measured below the gap by 3% on average."}, "notes": ["The onsets share the error of HSE06's gap. In our tests on nine magnetic oxides of copper, HSE06's gap was always wider than the measured one, by 1.4 eV on average.", "The remaining notes are on the crystal's structure and ground state.", "r²SCAN can choose the wrong magnetic order, or give one to a crystal that really has none."], "caution": "Some of these results are doubtful; see the notes after them.", "values": {"refractive_index_at_long_wavelengths": 2.18, "electronic_permittivity": 4.75, "refractive_index_at_589_nm": 2.28, "refractive_index_at_589_nm_by_polarisation": {"at 56° from b": 2.14, "at 34° from c": 2.22, "at 36° from a": 2.46}, "birefringence_at_long_wavelengths": 0.272, "birefringence_at_589_nm": 0.322, "abbe_number": 15, "onset_of_direct_absorption_at_1_per_μm_eV": 3.33, "onset_above_band_gap_eV": 0.01, "onset_of_direct_absorption_at_10_per_μm_eV": 3.48, "direct_absorption_at_589_nm_per_μm": 0, "efficiency_of_an_ideal_solar_cell_0.5_μm_thick_by_direct_absorption_percent": 2.1}, "structure": {"cell": {"a": 5.078, "b": 5.416, "c": 6.501, "alpha": 69.47, "beta": 87.89, "gamma": 68.83}, "sites": [["Cu", "1a", 0, 0, 0], ["Cu", "2i", 0.2638, 0.1873, 0.3289], ["V", "2i", 0.3667, 0.3421, 0.7853], ["O", "2i", 0.1373, 0.6696, 0.6519], ["O", "2i", 0.2282, 0.1975, 0.0325], ["O", "2i", 0.3105, 0.6444, 0.167], ["O", "2i", 0.3796, 0.1396, 0.6221]], "relaxed_in": "r²SCAN", "starting_structure": "a measured one from the Crystallography Open Database"}, "measured": ["The measured optical gap is 1.8 eV, for indirect transitions, at an unstated temperature, from a Tauc plot, on a film, taken here to be of the form with space group P-1 (Jiang et al., Chemistry of Materials, 2017).", "A measured optical gap includes the effect of vibrations, which usually narrow it, by as much as 1 eV in the widest gaps. The exciton's binding lowers it too, and only some calculations include that. It can lie above a calculated one where the gap is indirect or forbidden, or where it is read from a Tauc plot, which depends on the kind of transition that is assumed."], "ground_state": {"method": "r²SCAN", "program": "dft", "energy_above_hull_meV_per_atom": 7, "magnetic_order": "antiferromagnetic"}, "notes_on_the_results": {"notes": ["Every transition is moved up by 2.18 eV, which makes the least direct gap 3.33 eV, as in HSE06. That is also its band gap, to within 0.02 eV.", "The transition across r²SCAN's least direct gap is weak: its Kane energy 2|p|²/m is 0.05 eV, as a mean over polarisations. No transition at that point up to 3.0 eV higher has a mean Kane energy of 1 eV.", "The polarisations' onsets lie close together: their spread, from where one reaches 1 per μm to where all do, is 0.07 eV.", "Up to 10 eV, the mean ε₂, smoothed, has a peak of 5.6 at 7.2 eV.", "The shift exceeds the gap that it corrects, so the strength of the absorption near the edge is uncertain. Where that absorption is strong, the index is uncertain too, even at long wavelengths. In a magnet one shift for all transitions is crude, and those within an ion's own shell, which colour many such crystals, are missing.", "The remaining notes are on the crystal's structure and ground state.", "Another structure of this formula, a measured one (COD 9015127) in space group P2_1/c, lies 5 meV per atom below the crystal.", "Without a U, the gap in r²SCAN of a compound with moments on an open d shell can be several times too narrow."]}, "run_times": {"this_property": ["HSE06 single point with band energies (26 atoms, 24 k-points, bands at 4 k-points, spin-polarised): 7.9 min on 16 vCPUs (Intel Xeon).", "r²SCAN single point with independent-particle optics, 2 runs (26 atoms, 140 k-points, spin-polarised): 64 s (1 k-point for the optics, 53 empty bands) and 22 min (91 empty bands) on 16 vCPUs (Intel Xeon).", "Together these used 8.2 vCPU-hours."]}}